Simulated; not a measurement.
{"series": "Responses to fields and strains: Fluorite oxides with 2 Er on cation sites and 1 anion vacancy, in a cell of 32 formula units, as a (001) film at +2% strain", "what_changes": "the host", "about": "These values are gathered from the members' own records, and the series may have further members that aren't given here. A pair of members is compared in the methods that have both. The methods disagree on it if two put it in opposite orders, each by more than any stated margin, and it's otherwise too close to tell if one is within that margin. Signs are counted likewise. A percentage is null where the mean size is within the margin. Agreement between methods doesn't show that they're right.", "quantities": [{"quantity": "the polar phase's static permittivity normal to the film", "methods_and_checks": ["DFT, for one domain at 0 K, from structures that the learned potential PET-MAD proposed. Each functional has its own relaxations. Against measurements, the static permittivity of stress-free cells in r²SCAN+rVV10 had errors of −31 to +145% (8 values) in HfO2 and its alloys and −11 to +27% (6 values) in ZrO2 and its alloys."], "members": [{"member": "Hf0.5Zr0.5O2", "r²SCAN+rVV10": 26.3, "r²SCAN": 27.5, "PBEsol": 27.2, "LDA": 25.1}, {"member": "HfO2", "r²SCAN+rVV10": 23.9, "r²SCAN": 25.3, "PBEsol": 24.9, "LDA": 23.0}, {"member": "ZrO2", "r²SCAN+rVV10": 29.7, "r²SCAN": 31.0, "PBEsol": 30.4, "LDA": 28.0}], "agreement": {"margin": 0.3, "all methods": {"on_each_member's_sign": {"agree": 3, "disagree": 0}, "on_each_pair's_order": {"agree": 3, "disagree": 0}}, "r²SCAN against r²SCAN+rVV10": {"on_each_member's_sign": {"agree": 3, "disagree": 0}, "on_each_pair's_order": {"agree": 3, "disagree": 0}, "mean_difference": 1.3, "mean_absolute_difference_as_percent_of_the_mean_size": 4.9, "mean_absolute_difference_in_changes_between_members_as_percent_of_their_mean_size": 3.4}, "PBEsol against r²SCAN+rVV10": {"on_each_member's_sign": {"agree": 3, "disagree": 0}, "on_each_pair's_order": {"agree": 3, "disagree": 0}, "mean_difference": 0.867, "mean_absolute_difference_as_percent_of_the_mean_size": 3.3, "mean_absolute_difference_in_changes_between_members_as_percent_of_their_mean_size": 5.2}, "LDA against r²SCAN+rVV10": {"on_each_member's_sign": {"agree": 3, "disagree": 0}, "on_each_pair's_order": {"agree": 3, "disagree": 0}, "mean_difference": -1.27, "mean_absolute_difference_as_percent_of_the_mean_size": 4.8, "mean_absolute_difference_in_changes_between_members_as_percent_of_their_mean_size": 13.8}}}, {"quantity": "the polar phase's e33, in C/m²", "methods_and_checks": ["DFT, for one domain at 0 K, from structures that the learned potential PET-MAD proposed. Each functional has its own relaxations. Signs are for an axis along the polarisation, as counted from the fluorite structure. This quantity wasn't checked against measurements in HfO2 or ZrO2."], "members": [{"member": "Hf0.5Zr0.5O2", "r²SCAN+rVV10": -1.97, "r²SCAN": -1.91, "PBEsol": -1.89, "LDA": -1.99}, {"member": "HfO2", "r²SCAN+rVV10": -1.95, "r²SCAN": -2.0, "PBEsol": -1.88, "LDA": -1.91}, {"member": "ZrO2", "r²SCAN+rVV10": -2.07, "r²SCAN": -1.95, "PBEsol": -1.97, "LDA": -2.12}], "agreement": {"margin": 0.015, "all methods": {"on_each_member's_sign": {"agree": 3, "disagree": 0}, "on_each_pair's_order": {"agree": 1, "disagree": 2}}, "r²SCAN against r²SCAN+rVV10": {"on_each_member's_sign": {"agree": 3, "disagree": 0}, "on_each_pair's_order": {"agree": 1, "disagree": 2}, "mean_difference": 0.0433, "mean_absolute_difference_as_percent_of_the_mean_size": 3.8, "mean_absolute_difference_in_changes_between_members_as_percent_of_their_mean_size": 141.7}, "PBEsol against r²SCAN+rVV10": {"on_each_member's_sign": {"agree": 3, "disagree": 0}, "on_each_pair's_order": {"agree": 2, "disagree": 0, "too_close_to_tell": 1}, "mean_difference": 0.0833, "mean_absolute_difference_as_percent_of_the_mean_size": 4.2, "mean_absolute_difference_in_changes_between_members_as_percent_of_their_mean_size": 25.0}, "LDA against r²SCAN+rVV10": {"on_each_member's_sign": {"agree": 3, "disagree": 0}, "on_each_pair's_order": {"agree": 3, "disagree": 0}, "mean_difference": -0.01, "mean_absolute_difference_as_percent_of_the_mean_size": 1.8, "mean_absolute_difference_in_changes_between_members_as_percent_of_their_mean_size": 75.0}}}, {"quantity": "the polar phase's d33 with its plane clamped, in pm/V", "methods_and_checks": ["DFT, for one domain at 0 K, from structures that the learned potential PET-MAD proposed. Each functional has its own relaxations. Signs are for an axis along the polarisation, as counted from the fluorite structure. This quantity wasn't checked against measurements in HfO2 or ZrO2."], "members": [{"member": "Hf0.5Zr0.5O2", "r²SCAN+rVV10": -5.73, "r²SCAN": -5.55, "PBEsol": -5.71, "LDA": -5.83}, {"member": "HfO2", "r²SCAN+rVV10": -5.47, "r²SCAN": -5.68, "PBEsol": -5.52, "LDA": -5.38}, {"member": "ZrO2", "r²SCAN+rVV10": -6.15, "r²SCAN": -5.78, "PBEsol": -6.05, "LDA": -6.33}], "agreement": {"margin": 0.05, "all methods": {"on_each_member's_sign": {"agree": 3, "disagree": 0}, "on_each_pair's_order": {"agree": 2, "disagree": 1}}, "r²SCAN against r²SCAN+rVV10": {"on_each_member's_sign": {"agree": 3, "disagree": 0}, "on_each_pair's_order": {"agree": 2, "disagree": 1}, "mean_difference": 0.113, "mean_absolute_difference_as_percent_of_the_mean_size": 4.4, "mean_absolute_difference_in_changes_between_members_as_percent_of_their_mean_size": 85.3}, "PBEsol against r²SCAN+rVV10": {"on_each_member's_sign": {"agree": 3, "disagree": 0}, "on_each_pair's_order": {"agree": 3, "disagree": 0}, "mean_difference": 0.0233, "mean_absolute_difference_as_percent_of_the_mean_size": 1.0, "mean_absolute_difference_in_changes_between_members_as_percent_of_their_mean_size": 22.1}, "LDA against r²SCAN+rVV10": {"on_each_member's_sign": {"agree": 3, "disagree": 0}, "on_each_pair's_order": {"agree": 3, "disagree": 0}, "mean_difference": -0.0633, "mean_absolute_difference_as_percent_of_the_mean_size": 2.1, "mean_absolute_difference_in_changes_between_members_as_percent_of_their_mean_size": 39.7}}}, {"quantity": "the tetragonal phase's static permittivity normal to the film, with its fourfold axis in the film's plane", "methods_and_checks": ["DFT, for one domain at 0 K, from structures that the learned potential PET-MAD proposed. Each functional has its own relaxations. Against measurements, the static permittivity of stress-free cells in r²SCAN+rVV10 had errors of −31 to +145% (8 values) in HfO2 and its alloys and −11 to +27% (6 values) in ZrO2 and its alloys."], "members": [{"member": "Hf0.5Zr0.5O2", "note": "In r²SCAN+rVV10 the tetragonal cell has distorted with the cell's own period, and only 0% of the Hf and Zr that could have eight bonds keep them. That can halve its permittivity.", "r²SCAN+rVV10": 19.3}, {"member": "ZrO2", "note": "In every method the tetragonal cell has distorted with the cell's own period, and only 11 to 23% of the Hf and Zr that could have eight bonds keep them. That can halve its permittivity.", "r²SCAN+rVV10": 35.0, "r²SCAN": 32.6, "PBEsol": 32.8, "LDA": 36.7}]}, {"quantity": "the monoclinic phase's static permittivity normal to the film, with its long axis (when stress-free) in the film's plane and its twofold axis in the film's plane", "methods_and_checks": ["DFT, for one domain at 0 K, from structures that the learned potential PET-MAD proposed. Each functional has its own relaxations. Against measurements, the static permittivity of stress-free cells in r²SCAN+rVV10 had errors of −31 to +145% (8 values) in HfO2 and its alloys and −11 to +27% (6 values) in ZrO2 and its alloys."], "members": [{"member": "Hf0.5Zr0.5O2", "r²SCAN+rVV10": 20.2, "r²SCAN": 20.6, "PBEsol": 21.2, "LDA": 20.2}, {"member": "HfO2", "r²SCAN+rVV10": 19.0, "r²SCAN": 19.5, "PBEsol": 20.2, "LDA": 19.3}, {"member": "ZrO2", "r²SCAN+rVV10": 21.4, "r²SCAN": 21.9, "PBEsol": 22.4, "LDA": 21.2}], "agreement": {"margin": 0.2, "all methods": {"on_each_member's_sign": {"agree": 3, "disagree": 0}, "on_each_pair's_order": {"agree": 3, "disagree": 0}}, "r²SCAN against r²SCAN+rVV10": {"on_each_member's_sign": {"agree": 3, "disagree": 0}, "on_each_pair's_order": {"agree": 3, "disagree": 0}, "mean_difference": 0.467, "mean_absolute_difference_as_percent_of_the_mean_size": 2.3, "mean_absolute_difference_in_changes_between_members_as_percent_of_their_mean_size": 4.2}, "PBEsol against r²SCAN+rVV10": {"on_each_member's_sign": {"agree": 3, "disagree": 0}, "on_each_pair's_order": {"agree": 3, "disagree": 0}, "mean_difference": 1.07, "mean_absolute_difference_as_percent_of_the_mean_size": 5.3, "mean_absolute_difference_in_changes_between_members_as_percent_of_their_mean_size": 8.3}, "LDA against r²SCAN+rVV10": {"on_each_member's_sign": {"agree": 3, "disagree": 0}, "on_each_pair's_order": {"agree": 3, "disagree": 0}, "mean_difference": 0.0333, "mean_absolute_difference_as_percent_of_the_mean_size": 0.8, "mean_absolute_difference_in_changes_between_members_as_percent_of_their_mean_size": 20.8}}}]}